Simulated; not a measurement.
{"formula": "Li4PtTiO6", "space_group": "C2", "property": "electric field gradients and quadrupole couplings", "method": {"name": "r²SCAN", "program": "dft", "known_error": "In our tests on 74 crystals, 83 quadrupole couplings of various elements lay typically 10% from the measured ones, and within 25% four times in five, though small ones can be far off."}, "notes": ["The gradients are for atoms at rest. Vzz is the tensor's principal value of largest size. A coupling is the size of eQVzz/h, for the isotope's tabulated quadrupole moment Q (Stone, IAEA, INDC(NDS)-0833, 2021). A site's number counts its element's sites in the structure's order.", "Spin–orbit coupling is left out, which can move the gradients at and beside Pt. In our tests it moved some heavy elements' by next to nothing, and Bi's in Bi₂Se₃ by over half.", "The remaining notes are on the crystal's structure and ground state.", "In our tests on compounds of Rh, Ir, Pd, Pt or Au with oxygen or a halogen, the gap in r²SCAN was typically 30 to 50% narrower than HSE06's, which may itself be too wide."], "structure": {"cell": {"a": 5.071, "b": 8.776, "c": 5.113, "beta": 109.34}, "sites": [["Li", "2a", 0, 0, 0], ["Li", "2a", 0, 0.319, 0], ["Li", "2a", 0, 0.6524, 0], ["Li", "2b", 0, 0.1582, 0.5], ["Pt", "2b", 0, 0.4911, 0.5], ["Ti", "2b", 0, 0.825, 0.5], ["O", "4c", 0.2307, 0.662, 0.7358], ["O", "4c", 0.2421, 0.8295, 0.2679], ["O", "4c", 0.2455, 0.9815, 0.7336]], "relaxed_in": "r²SCAN", "starting_structure": "a calculated one from the Open Quantum Materials Database"}, "values": {"sites": {"Li1": {"Vzz_1e21_V_per_m2": 0.073, "asymmetry": 0.7, "isotope": "7Li", "quadrupole_coupling_size_MHz": 0.071, "highest_NQR_line_MHz": 0.038}, "Li2": {"Vzz_1e21_V_per_m2": 0.036, "asymmetry": 0.4, "isotope": "7Li", "quadrupole_coupling_size_MHz": 0.035, "highest_NQR_line_MHz": 0.018}, "Li3": {"Vzz_1e21_V_per_m2": -0.103, "asymmetry": 0.07, "isotope": "7Li", "quadrupole_coupling_size_MHz": 0.1, "highest_NQR_line_MHz": 0.05}, "Li4": {"Vzz_1e21_V_per_m2": -0.048, "asymmetry": 0.13, "isotope": "7Li", "quadrupole_coupling_size_MHz": 0.046, "highest_NQR_line_MHz": 0.023}, "Pt": {"Vzz_1e21_V_per_m2": null}, "Ti": {"Vzz_1e21_V_per_m2": -0.42, "asymmetry": 0.09, "Vzz_axis": "at 14° to its shortest bond (to O)", "isotope": "49Ti", "quadrupole_coupling_size_MHz": 2.48, "highest_NQR_line_MHz": 0.532}, "O1": {"Vzz_1e21_V_per_m2": 11.1, "asymmetry": 0.18, "isotope": "17O", "quadrupole_coupling_size_MHz": 6.89, "highest_NQR_line_MHz": 2.06}, "O2": {"Vzz_1e21_V_per_m2": 11.5, "asymmetry": 0.13, "isotope": "17O", "quadrupole_coupling_size_MHz": 7.13, "highest_NQR_line_MHz": 2.13}, "O3": {"Vzz_1e21_V_per_m2": 11.3, "asymmetry": 0.15, "isotope": "17O", "quadrupole_coupling_size_MHz": 6.99, "highest_NQR_line_MHz": 2.09}}}, "ground_state": {"method": "r²SCAN", "program": "dft", "energy_above_hull_meV_per_atom": 15, "magnetic_order": "none"}, "notes_on_the_results": {"notes": ["In 10²¹ V/m², Vzz comes out as −1.86 (asymmetry 0.03) at Pt. That isn't given as a value, since it's what is left of large parts that cancel, on which our codes have disagreed."]}, "run_times": {"this_property": ["r²SCAN single point with electric field gradients (12 atoms, 360 k-points): 17 s on 4 vCPUs (AMD EPYC)."]}}